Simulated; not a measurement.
{"formula": "Sc2Ni6C", "space_group": "Fm-3m", "property": "Bader charges", "method": {"name": "r²SCAN, with Bader's analysis of the density", "program": "our DFT code", "known_error": "In our tests on over 100 crystals, our DFT code's and VASP's mean charges of an element differed by 0.01 e in the median, and by about 0.3 e at most, in perchlorates, where our DFT code's match a calculation with all the electrons."}, "notes": ["A Bader charge is not an oxidation state: in a salt it's usually smaller, and in an alloy it also counts how the atoms share the space.", "Our own script averages the atoms' charges, and gives any maximum of the density on a bond between two like atoms of a non-metal or metalloid to those atoms.", "Electrons between the atoms, as in an electride, count as an atom's unless the density has a maximum there."], "values": {"mean_charges_e": {"Sc": 1.56, "Ni": -0.34, "C": -1.06}, "mean_basin_volumes_Å3": {"Sc": 9.6, "Ni": 12.9, "C": 8.3}}, "structure": {"cell": {"a": 7.491}, "sites": [["Sc", "8c", 0.25, 0.25, 0.25], ["Ni", "24e", 0.2555, 0, 0], ["C", "4a", 0, 0, 0]], "relaxed_in": "r²SCAN", "starting_structure": "a calculated one from the Alexandria database"}, "ground_state": {"method": "r²SCAN", "program": "our DFT code", "energy_above_hull_meV_per_atom": 7, "magnetic_order": "none"}, "run_times": {"this_property": ["Our DFT code, r²SCAN single point with Bader charges (9 atoms, 1,024 k-points): 23 s on 4 vCPUs (AMD EPYC)."]}}